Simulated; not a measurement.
{"formula": "Rb4DyU3S8", "space_group": "R-3m", "property": "magnetic ground state among collinear orders", "method": {"name": "r²SCAN+rVV10", "program": "our DFT code", "known_error": "On compounds of Ce, Yb and the actinides in our tests, it told rightly whether a magnet has a net moment or is an antiferromagnet in 29 of 41, and gave moments to 30 of 43 that have no magnetic order. Its competing phases and elements may have used any of our builds. Put on one zero, their energies agreed within 0.13 meV per atom in nine of ten, but about one magnetic run in fifty ended in another state."}, "notes": ["The moments are spins alone, and a site's is that within a sphere whose radius is about 0.4 of its atom's shortest bond.", "A label such as S1 counts that element's sites, in the structure's order.", "The polarisation is averaged over about 0.1 eV.", "Dy is calculated as trivalent, with its 4f electrons held in the core, so their moment and levels are left out. Its PAW file is pslibrary's, regenerated with an added f projector that was set by agreement with VASP.", "A partly filled 5f shell has several states in r²SCAN, and a calculation can end in one that is up to 0.1 eV per atom above the lowest, with another gap and another ranking of the magnetic orders.", "The moments on uranium are the spins alone, without the orbital moment, which opposes the spin and is usually as large or larger. The real moments on uranium, and their order, may be quite different, or they may vanish.", "r²SCAN+rVV10 can give a metal moments that are too large, or that the real one lacks, and can choose the wrong order."], "caution": "Some of these results are doubtful; see the notes after them.", "values": {"magnetic_order_without_4f_moments": "ferromagnetic", "kind_of_order_is_decided_in_this_method": false, "net_moment_without_4f_moments_μB_per_formula_unit": 9.0, "magnetisation_without_4f_moments_T": 0.23, "site_moments_without_4f_moments_μB": {"Dy": 0.04, "U": 2.55, "S1": -0.04}, "spin_polarisation_at_fermi_level_percent_without_4f_moments": 100, "whole_band_gap_of_the_insulating_spin_eV": 3.1, "list_of_orders": [{"order": "parallel spins", "energy_meV_per_magnetic_atom": 0}, {"order": "spins opposed in none of the U–U pairs at 4.12 Å and all at 7.99 Å", "energy_meV_per_magnetic_atom": 1.5}, {"order": "spins opposed in 1/3 of the U–U pairs at 4.12 Å and 1/3 at 7.99 Å", "energy_meV_per_magnetic_atom": 27}, {"order": "spins opposed in 1/3 of the U–U pairs at 4.12 Å and 1/6 at 7.99 Å", "energy_meV_per_magnetic_atom": 40}]}, "structure": {"cell": {"a": 8.233, "c": 22.891}, "sites": [["Rb", "3a", 0, 0, 0], ["Rb", "9e", 0.5, 0, 0], ["Dy", "3b", 0, 0, 0.5], ["U", "9d", 0.5, 0, 0.5], ["S", "6c", 0, 0, 0.2324], ["S", "18h", 0.1639, 0.8361, 0.5657]], "relaxed_in": "r²SCAN+rVV10", "starting_structure": "a calculated one from the Alexandria database"}, "ground_state": {"method": "r²SCAN+rVV10", "program": "our DFT code", "energy_above_hull_meV_per_atom": 0}, "notes_on_the_results": {"notes": ["By their coarse meshes of k-points, the list's energies can be several meV off.", "The magnetic order is undecided, since the lowest states are too close to rank with confidence. One of them has opposed spins and no net moment, and the values are for another.", "This is the lowest state found from seven collinear starts. The list's distances and energies, per U, are from rougher runs with fewer k-points, on the structure relaxed from parallel spins. With the full k-points, and relaxed only where that promised a gain, the best other state lies 1.2 meV per U higher. The list leaves out further states, from +42 up.", "It is a half-metal, with its gap in the minority spin. r²SCAN puts the filled 5f levels of uranium too high and the empty ones too low, which can close a gap, and then makes its magnetic order and spin polarisation unreliable.", "A further run with spin–orbit coupling gave no result, since in it the electrons did not reach self-consistency.", "The ground state's bands, in r²SCAN+rVV10, touch or overlap only slightly, and that functional can close a real gap."]}}